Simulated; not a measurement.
{"formula": "BiOBr", "space_group": "P4/nmm", "property": "the optical frequencies, with the atoms that move in each", "method": {"name": "lattice dynamics at Γ, starting from the crystal as relaxed in PBE0", "program": "our DFT code", "run_in": "PBE0", "as_run": ["Our DFT code calculated the vibrations at Γ by perturbation theory in PBE0, for the relaxed crystal."], "in_general": "The harmonic frequencies at the zone centre of the primitive cell are calculated in the ground state's own method and magnetic order, for a metal or an insulator. They leave out the longitudinal shift, anharmonicity and the rest of the zone, so they can't show that a crystal is stable. Against 15 or more crystals' measurements, r²SCAN's and HSE06's highest frequency was typically 2 or 3% off, more if soft. Our DFT code gives the force constants, or VASP the forces on displaced atoms, from which our own scripts take them. The scripts impose the crystal's symmetry and the acoustic sum rule, and find the modes."}, "notes": ["Our DFT code calculated the vibrations at Γ by perturbation theory in PBE0, for the relaxed crystal."], "structure": {"origin_choice": 2, "cell": {"a": 3.905, "c": 9.169}, "sites": [["Bi", "2c", 0.25, 0.25, 0.1355], ["O", "2a", 0.75, 0.25, 0], ["Br", "2c", 0.25, 0.25, 0.6905]], "relaxed_in": "PBE0", "starting_structure": "a measured one from the Crystallography Open Database"}, "values": {"lowest_optical_vibration_at_Γ_in_cm⁻¹": 51, "highest_vibration_at_Γ_without_the_longitudinal_shift_in_cm⁻¹": 501}, "notes_on_the_results": {"notes": ["Optical vibrations at Γ in cm⁻¹, each with the element that has the largest share of its kinetic energy: 51 (×2, 70% Br), 57 (×2, 70% Bi), 73 (×2, 70% Br), 101 (88% Br), 114 (74% Br), 168 (88% Bi), 261 (×2, 94% O), 386 (100% O), 434 (×2, 100% O), 501 (94% O). In a polar crystal these are the transverse frequencies.", "Each element's frequency in cm⁻¹, if one of its atoms moved in every primitive cell, all in step, with the other atoms held, as a root mean square over sites and directions: Bi 96, O 385 and Br 83. That leaves out the forces between an atom and its own copies, the nearest 3.9 Å away, so an atom that moved alone could be far faster. The root mean square of all the frequencies at Γ, with the three acoustic ones as zero, is 234 cm⁻¹."]}, "run_times": {"this_calculation": ["Our DFT code, PBE0 DFPT Γ-point phonons with their ground state (6 atoms, 64 k-points): 98 s on 16 vCPUs (AMD EPYC)."]}}